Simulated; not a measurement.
{"what": "The passage of one Hf atom through monolayer 1H-WSe₂ with two neighbouring Se vacancies in the upper face.", "series": ["Metals through monolayer 1H-WSe₂ with two neighbouring Se vacancies in the upper face (the metal changes)", "Hf through openings in monolayer 1H-WSe₂ (the opening changes)"], "method": "Plane-wave PAW DFT in our DFT code, with a smooth cutoff about 450 eV, Gaussian smearing of 0.01 eV, a dipole correction and a search for lower electronic states at each minimum and top. Structures, and every value that names no other method, are from r²SCAN+rVV10 on Γ alone, at its own lattice constant. The values of HSE06+rVV10, rev-vdW-DF2, RPBE are single points at those structures, and not their own minima or saddles. HSE06's rVV10 has our DFT code's own fitted damping. RPBE has no dispersion. Each value under energies includes the change that r²SCAN+rVV10 gave on a Γ-centred 3×3 k-mesh. The periodic cell is neutral, with one guest, and the sheet free-standing, with no substrate, metal film or field. Energies are static, with no zero-point or thermal terms, and with collinear spin and no spin–orbit coupling.", "search": "The learned potential PET-MAD-S 1.6 proposed the structures: it dropped the atom on up to ten spots of each face (or of one, where they're alike) and put it at 16 random places in the sheet, all within 2.3 Å of the defect's middle, and relaxed 14 ways through, of which 1 had its minima relaxed in DFT. The minima and tops given here were then relaxed in r²SCAN+rVV10, with every atom free and the cell fixed, the tops by a climbing elastic band. The atom was also dropped into the widest channel in r²SCAN+rVV10 itself. The path is the lowest over all those hops, which may be joined through copies by symmetry. Hops that looked far lower than the highest weren't climbed. No path was tried on which the atom stays behind in place of one of the sheet's, so a lower route may exist.", "lab_check": "The barriers are unchecked, as we found no measured one for a metal's passage through a known opening. Against related measurements, mostly on supported sheets or bulk crystals, r²SCAN+rVV10 missed two of our marks. Taking a top under the free atom's energy plus 0.3 eV as passable, it gave 4 of 5 reported outcomes (3 of them inferred with DFT's help), but not the only one that was blocked, Au at bilayer silica. For K on graphene it gave a binding 46% (0.46 eV) stronger, and a height just over 7% lower, than those on graphite, against marks of 25% and 7%. It met our marks on 6 bond lengths in graphene's holes (1.2% off on average; 4 are EXAFS fits of N-doped carbon powders) and on adatoms' sites and magnetism (5 of 6 right, but not Co's site).", "known_errors": "The search can miss a lower path or minimum. A second one, with other random starts and twice the effort, moved 5 of 58 random cases' barriers by over 0.1 eV: one down by 0.4 eV (53%), and four up by 8 to 14%. Another learned potential led DFT to a barrier over 0.1 eV lower in 2 of 27 (by 4 to 5%), and to such a deeper minimum in 1 of 28 (by 7% of its binding). Cells about twice as large moved 10 barriers by 0.05 eV on average (1.5% of their mean, but 45% of the smallest), and their binding energies by up to 7%, though the cases that depend most on the k-mesh weren't among them. In 4 cases VASP, on the same structures, differed by up to 0.02 eV in the barrier (at most 8%) and up to 0.13 eV in the binding energy (29% of that one).", "definitions": "A minimum counts if the guest has pulled none of the sheet's atoms from its place and lies within 3.1 Å of the defect's axis, or else only where no other was found. A landing is the lowest such one that an atom dropped from that side relaxed into, which can lie within the sheet, or at which the proposed paths stopped at over 2.2 Å from the middle on that side, if the way from there has the same top. A barrier is the path's top over that landing, so it leaves out the energy to get away again afterwards. The binding energy is the free atom's and the empty sheet's, less that of the deepest minimum that counts, which needn't lie on the path. A height is over the sheet's middle plane, as that lies about the atom. The solid metal is hcp Hf.", "empty_sheet": {"cell": "W27Se52", "unstrained_lattice_constant_A": 3.299, "faces_are_alike": false, "widest_straight_channel_radius_to_the_nuclei_A": 1.67, "cell_moment_muB": {"r²SCAN+rVV10": 0.0, "HSE06+rVV10": 0.0, "rev-vdW-DF2": 0.0, "RPBE": 0.0}, "highest_filled_and_lowest_empty_level_from_the_upper_vacuum_eV": {"r²SCAN+rVV10": [-5.39, -4.25], "HSE06+rVV10": [-5.62, -4.1]}, "about": "This is the lowest form that was found from starts near the plain cut. One whose atoms have hopped to other sites could be lower.", "largest_move_as_the_opening_relaxed_A": 0.35}, "free_atom_moment_muB": {"r²SCAN+rVV10": 2.0, "HSE06+rVV10": 2.0, "rev-vdW-DF2": 2.0, "RPBE": 2.0}, "outcome": "In r²SCAN+rVV10 the opening holds the atom 5.0 eV more tightly than the perfect sheet does, so getting away costs more than passing.", "energies": {"barrier_from_above_eV": {"r²SCAN+rVV10": 4.46, "HSE06+rVV10": 4.71, "rev-vdW-DF2": 4.29, "RPBE": 4.22}, "barrier_from_below_eV": {"r²SCAN+rVV10": 0.86, "HSE06+rVV10": 0.91, "rev-vdW-DF2": 0.74, "RPBE": 0.7}, "binding_energy_eV": {"r²SCAN+rVV10": 6.73, "HSE06+rVV10": 6.91, "rev-vdW-DF2": 6.46, "RPBE": 5.6}, "top_over_the_free_atom_eV": {"r²SCAN+rVV10": -2.27, "HSE06+rVV10": -2.2, "rev-vdW-DF2": -2.17, "RPBE": -1.38}, "deepest_minimum_over_the_solid_metal_eV": {"r²SCAN+rVV10": -0.04}, "top_over_the_solid_metal_eV": {"r²SCAN+rVV10": 4.41}, "deepest_minimum_over_an_adatom_on_the_perfect_sheet_eV": {"r²SCAN+rVV10": -4.95, "HSE06+rVV10": -5.26, "rev-vdW-DF2": -4.82, "RPBE": -4.61}, "top_over_an_adatom_on_the_perfect_sheet_eV": {"r²SCAN+rVV10": -0.5, "HSE06+rVV10": -0.55, "rev-vdW-DF2": -0.53, "RPBE": -0.4}}, "agreement": {"barrier_from_above": "The 4 functionals span 0.49 eV (11% of r²SCAN+rVV10's value), and agree on the sign.", "binding_energy": "The 4 functionals span 1.31 eV (19% of r²SCAN+rVV10's value), and agree on the sign.", "top_over_the_free_atom": "The 4 functionals span 0.89 eV (39% of r²SCAN+rVV10's value), and agree on the sign."}, "rates": {"about": "log₁₀ of the passages a second of an atom at the upper landing, by Arrhenius's law with an assumed, and not calculated, attempt frequency of 10¹³ per second. It leaves out getting away on the far side, and the atom's leaving by easier ways.", "at_100_C": {"r²SCAN+rVV10": -47.2, "HSE06+rVV10": -50.6, "rev-vdW-DF2": -44.9, "RPBE": -44.0, "spread_in_decades": 6.6}, "at_400_C": {"r²SCAN+rVV10": -20.4, "HSE06+rVV10": -22.3, "rev-vdW-DF2": -19.1, "RPBE": -18.6, "spread_in_decades": 3.7}}, "landing_from_above": {"height_A": 1.94, "nearest_neighbours_A": {"W": [2.69, 2.72, 2.72], "Se": [2.87, 3.0, 3.13]}, "guest_hirshfeld_moment_muB": 0.0, "guest_bader_charge_e": 1.24, "largest_move_of_a_sheet_atom_A": 0.13, "cell_moment_muB": {"r²SCAN+rVV10": 0.0, "HSE06+rVV10": 0.0, "rev-vdW-DF2": 0.0, "RPBE": 0.0}, "highest_filled_and_lowest_empty_level_from_the_upper_vacuum_eV": {"r²SCAN+rVV10": [-4.95, -3.88], "HSE06+rVV10": [-5.2, -3.72]}}, "landing_from_below": {"height_A": -2.41, "nearest_neighbours_A": {"Se": [2.41, 2.47, 2.47], "W": [2.62]}, "guest_hirshfeld_moment_muB": 0.0, "guest_bader_charge_e": 1.52, "sheet_bonds_opened": ["Se–W from 2.51 to 3.74 Å"], "largest_move_of_a_sheet_atom_A": 0.82, "cell_moment_muB": {"r²SCAN+rVV10": 0.0, "HSE06+rVV10": 0.0, "rev-vdW-DF2": 0.0, "RPBE": 0.0}, "highest_filled_and_lowest_empty_level_from_the_upper_vacuum_eV": {"r²SCAN+rVV10": [-5.23, -4.36], "HSE06+rVV10": [-5.49, -4.27]}}, "top_of_the_path": {"height_A": -2.48, "nearest_neighbours_A": {"Se": [2.4, 2.41, 2.48], "W": [2.69, 3.19, 3.27]}, "guest_hirshfeld_moment_muB": 0.0, "guest_bader_charge_e": 1.41, "largest_move_of_a_sheet_atom_A": 0.72, "cell_moment_muB": {"r²SCAN+rVV10": 0.0, "HSE06+rVV10": 0.0, "rev-vdW-DF2": 0.0, "RPBE": 0.0}, "highest_filled_and_lowest_empty_level_from_the_upper_vacuum_eV": {"r²SCAN+rVV10": [-4.69, -4.25], "HSE06+rVV10": [-4.92, -4.12]}, "energy_of_bending_the_sheet_alone_eV": 3.48}, "path": {"about": "From above to below, in r²SCAN+rVV10, without the finer mesh. Energies count from the landing from above, and the images' include the smearing's entropy.", "steps": [{"minimum_eV": 0.0, "height_A": 1.94, "nearest_neighbours_A": {"W": [2.69, 2.72, 2.72], "Se": [2.87, 3.0, 3.13]}}, {"hop": "climbed", "top_eV": 3.9, "images_height_A": [1.94, 1.56, 1.25, 0.88, 0.31, -0.05, -0.53, -1.13, -1.62], "images_eV": [0.0, 1.0, 1.68, 2.74, 2.45, 2.92, 3.92, 3.6, 3.37], "images_cell_moment_muB": [0, 0, 0, 0, 0, 0, 0, 0, 0], "its_dips_relaxed": [{"minimum_eV": 2.45, "height_A": 0.34, "nearest_neighbours_A": {"W": [2.56, 2.56, 2.97, 3.01], "Se": [2.56, 2.78, 2.9]}}]}, {"minimum_eV": 3.37, "height_A": -1.62, "nearest_neighbours_A": {"Se": [2.44, 2.57, 2.66, 2.73], "W": [2.6, 2.75, 3.22, 3.46]}}, {"hop": "climbed", "top_eV": 4.41, "images_height_A": [-1.62, -1.83, -2.3, -2.48, -2.55], "images_eV": [3.37, 3.44, 3.84, 4.41, 4.22], "images_cell_moment_muB": [0.0, 0.0, 0.0, 0.0, 0.0]}, {"minimum_eV": 4.22, "height_A": -2.55, "nearest_neighbours_A": {"Se": [2.37, 2.45, 2.45], "W": [2.8, 3.28, 3.28]}}, {"hop": "climbed", "top_eV": 4.41, "images_height_A": [-2.55, -2.48, -1.98, -2.12, -2.41], "images_eV": [4.22, 4.41, 3.42, 3.64, 3.59], "images_cell_moment_muB": [0.0, 0.0, 0.0, 0.0, 0.0], "its_dips_relaxed": [{"minimum_eV": 3.41, "height_A": -1.98, "nearest_neighbours_A": {"Se": [2.46, 2.52, 2.66, 2.69], "W": [2.54, 3.03, 3.11]}}]}, {"minimum_eV": 3.59, "height_A": -2.41, "nearest_neighbours_A": {"Se": [2.41, 2.47, 2.47], "W": [2.62]}}], "crosses_this_far_from_the_axis_A": 0.5}, "structures": {"about": "Cartesian positions in Å, from r²SCAN+rVV10, of the guest and of 24 of the sheet's atoms about its way.", "cell": [[14.846, 8.572, 0.0], [-14.846, 8.572, 0.0], [0.0, 0.0, 17.0]], "empty": ["W 2.30 -0.55 -0.15", "Se 3.95 -1.41 1.60", "Se 4.11 -1.41 -1.70", "Se -3.97 1.44 1.63", "Se -4.11 1.45 -1.69", "W -0.72 -0.41 -0.25", "Se 0.80 -1.45 -1.93", "W -2.35 2.32 -0.11", "Se -0.86 1.42 -1.93", "Se -2.41 4.18 1.62", "W 0.68 2.27 -0.15", "Se 2.18 1.26 1.59", "Se 2.45 1.41 -1.73", "Se 0.75 4.13 1.60", "Se 0.83 4.26 -1.70", "W 4.04 2.34 0.04", "W -2.40 -3.26 -0.02", "Se -0.74 -4.16 1.63", "Se -0.80 -4.28 -1.69", "W 0.84 -3.19 -0.11", "Se 2.41 -4.18 1.62", "W -4.03 -0.44 -0.02", "Se -2.20 -1.27 1.57", "Se -2.45 -1.41 -1.76"], "landing_from_above": ["Hf 0.66 -1.35 1.72", "W 2.38 -0.48 -0.20", "Se 3.95 -1.44 1.60", "Se 4.16 -1.45 -1.73", "Se -3.96 1.45 1.61", "Se -4.12 1.44 -1.71", "W -0.80 -0.34 -0.31", "Se 0.81 -1.44 -1.92", "W -2.35 2.32 -0.15", "Se -0.83 1.50 -2.01", "Se -2.41 4.17 1.60", "W 0.67 2.30 -0.17", "Se 2.12 1.26 1.63", "Se 2.44 1.49 -1.75", "Se 0.75 4.15 1.59", "Se 0.84 4.30 -1.70", "W 4.03 2.33 0.05", "W -2.43 -3.26 -0.01", "Se -0.74 -4.14 1.65", "Se -0.87 -4.30 -1.70", "W 0.86 -3.30 -0.16", "Se 2.44 -4.21 1.61", "W -4.02 -0.45 -0.03", "Se -2.21 -1.26 1.62", "Se -2.50 -1.46 -1.79"], "landing_from_below": ["Hf -1.00 -0.58 -2.81", "W 2.42 -0.67 -0.17", "Se 3.97 -1.45 1.66", "Se 4.25 -1.44 -1.71", "Se -3.93 1.40 1.52", "Se -4.19 1.49 -1.77", "W -0.23 -0.13 -0.35", "Se 1.14 -1.62 -2.13", "W -2.39 2.40 -0.23", "Se -0.84 1.79 -2.13", "Se -2.42 4.15 1.59", "W 0.63 2.43 -0.17", "Se 2.09 1.20 1.54", "Se 2.47 1.43 -1.68", "Se 0.73 4.16 1.66", "Se 0.88 4.40 -1.71", "W 4.03 2.33 0.09", "W -2.43 -3.32 -0.18", "Se -0.75 -4.10 1.52", "Se -0.80 -4.37 -1.77", "W 0.88 -3.27 -0.23", "Se 2.38 -4.18 1.59", "W -4.09 -0.44 -0.18", "Se -2.03 -1.17 1.14", "Se -3.03 -1.75 -2.23"], "top_of_the_path": ["Hf 0.79 0.35 -2.87", "W 2.26 -0.87 -0.31", "Se 3.86 -1.43 1.56", "Se 4.19 -1.48 -1.78", "Se -3.91 1.47 1.61", "Se -4.21 1.48 -1.67", "W -0.58 -0.17 -0.61", "Se 0.93 -2.00 -2.38", "W -2.39 2.44 -0.19", "Se -1.17 1.75 -2.28", "Se -2.42 4.21 1.61", "W 0.46 2.42 -0.36", "Se 1.94 1.12 1.28", "Se 2.61 1.53 -1.82", "Se 0.70 4.07 1.55", "Se 0.82 4.41 -1.81", "W 4.07 2.36 0.03", "W -2.34 -3.25 -0.06", "Se -0.69 -4.14 1.60", "Se -0.82 -4.40 -1.68", "W 0.92 -3.31 -0.18", "Se 2.44 -4.21 1.62", "W -3.97 -0.41 -0.04", "Se -1.97 -1.17 1.43", "Se -2.44 -1.39 -1.83"]}, "run_times": ["relaxation with r²SCAN+rVV10 in our DFT code (3 atoms): 8 s on 8 vCPUs (AMD EPYC).", "starting structures, relaxed by the learned potential PET-MAD-S 1.6 (79 atoms): 58 s on 4 vCPUs (AMD EPYC).", "r²SCAN+rVV10 relaxations in our DFT code, with searches for lower electronic states, 28 runs (79 to 80 atoms): 139 to 4,096 s each on 16 vCPUs (AMD EPYC, AMD EPYC 9755, Intel Xeon).", "a search for resting places and paths, by the learned potential PET-MAD-S 1.6 (80 atoms): 1,352 s on 8 vCPUs (AMD EPYC).", "r²SCAN+rVV10 climbing elastic band in our DFT code, with a search for lower electronic states at its top, 3 runs (80 atoms): 1,433 to 3,900 s each on 16 vCPUs (AMD EPYC, Intel Xeon).", "single points in our DFT code, with searches for lower electronic states, by r²SCAN+rVV10, rev-vdW-DF2, RPBE, 5 runs (1 to 80 atoms): 75 to 1,981 s each on 16 vCPUs (AMD EPYC).", "HSE06+rVV10 single point in our DFT code, started from r²SCAN+rVV10's, with searches for lower electronic states, 3 runs (80 atoms): 44 to 107 s each on one H100.", "single points in our DFT code, with searches for lower electronic states, by r²SCAN+rVV10 (79 atoms): 471 s on 16 vCPUs (AMD EPYC).", "HSE06+rVV10 single point in our DFT code, started from r²SCAN+rVV10's, with searches for lower electronic states, 2 runs (1 to 79 atoms): 18 to 45 s each on one H200.", "r²SCAN+rVV10 relaxation of the solid metal in our DFT code (2 atoms): 29 s on 8 vCPUs (AMD EPYC)."]}